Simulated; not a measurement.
{"formula": "Sc12Fe6Zn", "space_group": "Im-3", "property": "magnetocrystalline anisotropy and orbital moments", "method": {"name": "r²SCAN with spin–orbit coupling, by second variation with a local stand-in for r²SCAN's exchange–correlation kernel in the spins' response", "program": "dft", "known_error": "We haven't tested its orbital moments against measurements."}, "notes": ["Orbital moments are means over a site's atoms, within atomic spheres, in second variation, and positive where parallel to the atom's spin.", "The finest k-mesh has 125 points, with 201 empty bands and a smearing of 0.1 eV.", "The remaining notes are on the crystal's structure and ground state.", "r²SCAN puts the magnetic metals Cr, Fe and Co too low in energy beside many of their compounds, so one that has been made can seem unstable, most of all where that element is among its competing phases.", "r²SCAN can give a metal moments that are too large, or that the real one lacks, and can choose the wrong order."], "structure": {"cell": {"a": 9.041}, "sites": [["Sc", "24g", 0, 0.1916, 0.2897], ["Fe", "12e", 0.1192, 0, 0.5], ["Zn", "2a", 0, 0, 0]], "relaxed_in": "r²SCAN", "starting_structure": "a guess, made by putting other elements into a known structure and scaling its cell"}, "values": {"anisotropy_constant_MJ_per_m3": null, "spin_magnetisation_T": 0.27, "orbital_moments_μB": {"spins along a": {"Fe": 0.037}}}, "ground_state": {"method": "r²SCAN", "program": "dft", "energy_above_hull_meV_per_atom": 128, "magnetic_order": "ferromagnetic"}, "notes_on_the_results": {"notes": ["Spin–orbit coupling is added to the collinear state by second variation. In r²SCAN the spin moments within atomic spheres are Sc −0.18, Fe 2.10 μB.", "The crystal and its order are cubic, so to second order in the coupling no direction is favoured. The fourth-order constant that is left isn't calculated. In a metal it is usually some hundredths of a MJ/m³, but can be much more where an atom has a large orbital moment."]}, "run_times": {"this_property": ["r²SCAN single point with force-theorem magnetic anisotropy (19 atoms, 5×5×5 k-mesh, spin-polarised): 63 s on 16 vCPUs (Intel Xeon)."]}}